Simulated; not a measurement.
{"film": "amorphous ZrO₂", "guest": "Zr", "charge": "+4", "method": "Plane-wave PAW DFT in our DFT code, at Γ, in fixed periodic cells with one added atom of the guest. Many starts were proposed by a learned potential, and r²SCAN found every structure here, with a cutoff of 330 eV, coarse grids and a held total spin. Energies are single points at those structures, with a free spin and the program's search for lower electronic states, in r²SCAN, r²SCAN+rVV10 and PBEsol at 570 eV, and in HSE06 and DD-PBE0 at 510 eV. (The cutoffs are smooth, and the program's warnings quote their upper ends, 10% higher.) Another method may prefer another site, spin or path than r²SCAN's. DD-PBE0 is PBE0 with 1/ε∞ of exact exchange, here 0.22. A full shell with a wide gap was tested for a magnetic state only in r²SCAN. There is no spin–orbit coupling, and no thermal or zero-point term. A cell's highest filled and lowest empty Kohn–Sham levels are given where they lie at the guest, shifted for its images, which can put them outside the gap.", "cells": "The film is modelled by 6 periodic cells, with no surface, which were chosen from 12 for a low energy and a wide gap. First the learned potential PET-MAD-S 1.6 quenched them from the melt at a median rate of about 70 K/ps, with springs to keep hot anions from pairing. r²SCAN, in an earlier build of our DFT code, then aged each by keeping whichever of over 100 local disturbances lowered it, and r²SCAN+rVV10 relaxed it to zero stress. This record uses 3 of them.", "check_against_measurements": "This film and charge haven't been checked. In the method's main check, which it missed, singly charged ions' barriers in SiO₂ and As₂Se₃ were about a quarter too low. Six looser comparisons were from 56% too low to 31% too high, and four disputed or doubtful measurements were missed by factors of 2 to 9.", "known_errors": "Cells' barriers scatter by a median 21% of their mean. A missed chain leaves a barrier too high, and a missed site too low. Searched twice as hard from another seed, 11 barriers under 2.8 eV moved by a mean of 7% (37% at worst). Higher ones are usually too high: 11 moved by a mean of 12% (39% at worst), mostly downwards. The RPA, at r²SCAN's structures, differed from 113 full shells' barriers by a mean of 4%, and VASP's r²SCAN from 14 barriers by 1%. In cells four times as large, 9 barriers at charge +1 moved by a mean of 1.4%, and 3 other saddles weren't found again. Real films have rarer and deeper traps, and other defects, than a few small cells do.", "film_alone": {"atoms_in_a_cell": {"O": 72, "Zr": 36}, "density_g_per_cm3": 5.51, "r²SCAN_permittivity_at_Γ_as_a_median_of_three_cells": {"static": 21.48, "optical": 4.61}, "gap_at_Γ_eV": {"r²SCAN": 4.1, "r²SCAN+rVV10": 4.09, "PBEsol": 3.59, "HSE06": 5.17, "DD-PBE0": 5.66}}, "definitions": "A cell's barrier is the highest top on the lowest chain of hops found that takes the guest from its lowest site to a site at least 10 Å away, and counts from the lowest site. The search, in r²SCAN, pulled the guest from the low sites in many directions, ran elastic bands between some of them, converged the saddles that mattered, and relaxed to both sides of each. The other methods were run only at the first site and r²SCAN's one or two highest tops, so they can miss their own highest. It's that atom's own barrier, with no field and no other defect. The charge is the whole cell's, and the barrier has no correction for its images. The film's strain energy is that of its atoms as they stand, with the guest taken away, over the untouched film. Its lasting change compares the last site with the first, each emptied and relaxed. Two of the film's atoms count as bonded up to 0.33 Å over their covalent radii's sum, unless both are Si, Ge, B or P and they share two or more N, O or C neighbours. A bond is listed as broken or made only if their distance also changes by over 0.5 Å, and a metal's contacts with metals, Si or Ge aren't listed.", "this_charge's_mean_energy_over_the_stablest_at_mid-gap_eV": {"r²SCAN": 0.0, "HSE06": 0.0}, "mean_barrier_eV": {"r²SCAN": 4.79, "r²SCAN+rVV10": 4.79, "PBEsol": 4.36, "HSE06": 4.85, "DD-PBE0": 4.83}, "methods_spread_percent_of_r²SCAN's": 10, "methods_agree_on_the_cells'_order": true, "rates": {"about": "log₁₀ of the rate a second of such a move, from each method's mean barrier, with an assumed prefactor of 10¹³ a second, no field, and the film and the charge unchanged. An error of 0.2 eV is 1.5 powers of ten at 400 °C.", "100 °C": {"r²SCAN": -51.7, "r²SCAN+rVV10": -51.7, "PBEsol": -45.9, "HSE06": -52.5, "DD-PBE0": -52.2, "r²SCAN's_slowest_and_fastest_cells": [-69.7, -39.0]}, "400 °C": {"r²SCAN": -22.9, "r²SCAN+rVV10": -22.9, "PBEsol": -19.6, "HSE06": -23.3, "DD-PBE0": -23.2, "r²SCAN's_slowest_and_fastest_cells": [-32.8, -15.8]}}, "by_cell": {"cell 1": {"search": "6 paths that a learned potential proposed, 296 pulls and 12 bands met 172 sites and 32 converged saddles, in 14,446 force calls, of which the last 4,827 gained little or nothing.", "barrier_eV": {"r²SCAN": 3.85, "r²SCAN+rVV10": 3.85, "PBEsol": 3.5, "HSE06": 3.9, "DD-PBE0": 3.88}, "r²SCAN": {"lowest_site": {"film's_bonds_changed": {"broken": {"Zr–O": 7}, "made": {"Zr–O": 7}}, "neighbours_Å": "O 2.01, O 2.05, O 2.09, O 2.11, O 2.14, O 2.27", "guest's_Bader_charge_e": 2.64, "cell's_moment_μB": 0, "film's_strain_energy_eV": 7.1, "atoms_within_3.6_Å_of_the_guest_xyz": "O 1.83 0.50 -0.66; O 0.45 1.34 1.49; O -0.17 -1.82 -1.01; O -0.47 0.67 -1.94; O -2.05 0.37 0.52; O 0.89 -1.41 1.54; Zr -0.80 -1.18 -2.84; Zr -1.54 1.49 2.48; Zr 1.25 -3.03 -0.16; Zr 1.71 0.13 2.85; Zr 1.72 1.03 -2.69; Zr 2.43 2.46 0.22; O -2.30 -2.23 1.35"}, "highest_top": {"distance_from_the_lowest_site_Å": 6.8, "film's_bonds_changed_since_then": {"broken": {"Zr–O": 11}, "made": {"Zr–O": 8}}, "neighbours_Å": "O 1.98, O 1.99, O 2.05, O 2.07, O 2.08, O 2.86", "guest's_Bader_charge_e": 2.58, "cell's_moment_μB": 0, "film's_strain_energy_eV": 7.76, "atoms_within_3.6_Å_of_the_guest_xyz": "O 1.42 0.60 1.24; O -1.72 -0.99 -0.18; O 0.82 -1.87 -0.03; O 1.04 0.57 -1.70; O -0.73 1.88 -0.52; O -1.93 1.29 1.68; Zr 2.43 -1.24 1.20; O -0.63 -1.71 2.43; Zr 1.36 2.68 -1.01; Zr -3.15 0.53 0.30; Zr -0.98 1.45 -2.72; Zr -1.48 -2.87 0.99; O -2.87 0.59 -1.83; O -1.03 -0.59 -3.25; Zr -0.99 3.08 1.37; O 3.36 -1.05 -0.58"}, "hops": [{"top_eV": 1.35, "top_is": "the highest point of a pull or a band, as no saddle converged", "neighbours_at_the_top_Å": "O 2.07, O 2.08, O 2.09, O 2.17, O 2.22, O 2.24, O 2.84", "next_site_eV": 0.05, "neighbours_there_Å": "O 2.04, O 2.09, O 2.10, O 2.11, O 2.14, O 2.22", "guest_moves_Å": 0.1, "film's_largest_move_Å": 0.9}, {"top_eV": 3.09, "top_is": "the highest point of a pull or a band, as no saddle converged", "neighbours_at_the_top_Å": "O 1.96, O 2.02, O 2.05, O 2.14, O 2.20, O 2.34, O 2.72", "next_site_eV": 0.92, "neighbours_there_Å": "O 2.03, O 2.04, O 2.04, O 2.15, O 2.32, O 2.42, O 2.45", "guest_moves_Å": 1.6, "film's_largest_move_Å": 1.1, "lesser_sites_passed": 1}, {"top_eV": 3.22, "top_is": "the highest point of a pull or a band, as no saddle converged", "neighbours_at_the_top_Å": "O 1.96, O 1.98, O 1.99, O 2.04, O 2.27, O 2.96", "next_site_eV": 1.08, "neighbours_there_Å": "O 2.09, O 2.10, O 2.11, O 2.18, O 2.21, O 2.23, O 2.28", "guest_moves_Å": 3.4, "film's_largest_move_Å": 1.2, "lesser_sites_passed": 1}, {"top_eV": 3.83, "neighbours_at_the_top_Å": "O 1.94, O 2.00, O 2.02, O 2.10, O 2.17, O 2.94", "next_site_eV": 0.9, "neighbours_there_Å": "O 2.07, O 2.09, O 2.14, O 2.20, O 2.20, O 2.21, O 2.23", "guest_moves_Å": 0.1, "film's_largest_move_Å": 1.8, "lesser_sites_passed": 4}, {"top_eV": 3.85, "neighbours_at_the_top_Å": "O 1.98, O 1.99, O 2.05, O 2.07, O 2.08, O 2.86", "next_site_eV": 2.33, "neighbours_there_Å": "O 1.93, O 1.98, O 2.02, O 2.07, O 2.54", "guest_moves_Å": 4.4, "film's_largest_move_Å": 2.6, "lesser_sites_passed": 7}, {"top_eV": 3.49, "neighbours_at_the_top_Å": "O 1.95, O 2.04, O 2.05, O 2.08, O 2.37, O 2.58, O 2.65", "next_site_eV": 0.55, "neighbours_there_Å": "O 1.96, O 2.00, O 2.09, O 2.11, O 2.17, O 2.23", "guest_moves_Å": 4.5, "film's_largest_move_Å": 2.7, "lesser_sites_passed": 5}], "film's_bonds_changed_at_the_end": {"broken": {"Zr–O": 13}, "made": {"Zr–O": 14}}, "lasting_change_in_the_film_eV": 1.12}}, "cell 2": {"search": "5 paths that a learned potential proposed, 502 pulls and 13 bands met 303 sites and 51 converged saddles, in 29,351 force calls, of which the last 9,710 gained little or nothing.", "barrier_eV": {"r²SCAN": 6.12, "r²SCAN+rVV10": 6.12, "PBEsol": 5.53, "HSE06": 6.18, "DD-PBE0": 6.17}, "r²SCAN": {"lowest_site": {"film's_bonds_changed": {"made": {"Zr–O": 1}}, "neighbours_Å": "O 2.05, O 2.06, O 2.07, O 2.16, O 2.19, O 2.22", "guest's_Bader_charge_e": 2.65, "cell's_moment_μB": 0, "film's_strain_energy_eV": 6.11, "atoms_within_3.6_Å_of_the_guest_xyz": "O 0.31 -0.71 1.90; O -1.58 -1.18 -0.61; O -1.09 1.59 0.74; O 2.09 -0.52 0.03; O 0.47 -0.60 -2.05; O 0.91 1.76 -1.01; Zr 2.41 -0.51 2.14; O 2.34 1.70 1.53; Zr -1.62 -0.88 -2.71; Zr -0.35 3.33 -0.39; Zr 2.37 -1.77 -1.70; O 0.83 -3.09 -1.28; Zr 3.09 1.46 -0.60; Zr 1.17 1.10 -3.17"}, "highest_top": {"distance_from_the_lowest_site_Å": 7.0, "film's_bonds_changed_since_then": {"broken": {"Zr–O": 26}, "made": {"Zr–O": 31}}, "neighbours_Å": "O 1.97, O 2.01, O 2.06, O 2.09, O 2.18, O 2.25, O 2.77", "guest's_Bader_charge_e": 2.61, "cell's_moment_μB": 0, "film's_strain_energy_eV": 12.12, "atoms_within_3.6_Å_of_the_guest_xyz": "O 1.27 1.50 0.13; O -0.40 -1.72 -0.96; O -0.67 0.73 -1.81; O -0.73 -0.91 1.73; O -1.23 1.55 0.92; O 1.90 -1.10 0.48; O 1.97 -0.56 -1.87; Zr -0.10 2.61 -1.37; Zr 1.53 -2.51 -0.99; Zr 3.17 0.36 -0.40; O -2.92 -1.27 0.77; Zr -2.40 0.24 2.25; Zr -1.47 -2.81 0.94"}, "hops": [{"top_eV": 6.11, "neighbours_at_the_top_Å": "O 1.89, O 2.07, O 2.08, O 2.09, O 2.28, O 2.35, O 2.86, O 2.91", "next_site_eV": 3.22, "neighbours_there_Å": "O 2.01, O 2.08, O 2.15, O 2.23, O 2.27, O 2.33, O 2.36", "guest_moves_Å": 4.1, "film's_largest_move_Å": 2.3, "lesser_sites_passed": 6}, {"top_eV": 5.1, "top_is": "the highest point of a pull or a band, as no saddle converged", "neighbours_at_the_top_Å": "O 2.02, O 2.03, O 2.15, O 2.16, O 2.22, O 2.26, O 2.53", "next_site_eV": 0.0, "neighbours_there_Å": "O 2.06, O 2.07, O 2.12, O 2.20, O 2.20, O 2.23", "guest_moves_Å": 1.0, "film's_largest_move_Å": 1.3, "lesser_sites_passed": 1}, {"top_eV": 4.91, "top_is": "the highest point of a pull or a band, as no saddle converged", "neighbours_at_the_top_Å": "O 2.02, O 2.05, O 2.11, O 2.15, O 2.16, O 2.34", "next_site_eV": 1.84, "neighbours_there_Å": "O 1.96, O 2.00, O 2.02, O 2.19, O 2.25", "guest_moves_Å": 2.3, "film's_largest_move_Å": 2.2, "lesser_sites_passed": 4}, {"top_eV": 6.03, "neighbours_at_the_top_Å": "O 1.92, O 1.99, O 2.03, O 2.19, O 2.36", "next_site_eV": 2.46, "neighbours_there_Å": "O 1.94, O 1.99, O 2.02, O 2.05, O 2.39", "guest_moves_Å": 0.6, "film's_largest_move_Å": 2.6, "lesser_sites_passed": 4}, {"top_eV": 6.12, "top_is": "the highest point of a pull or a band, as no saddle converged", "neighbours_at_the_top_Å": "O 1.97, O 2.01, O 2.06, O 2.09, O 2.18, O 2.25, O 2.77", "next_site_eV": 3.34, "neighbours_there_Å": "O 1.97, O 1.97, O 2.04, O 2.13, O 2.19", "guest_moves_Å": 2.2, "film's_largest_move_Å": 3.7, "lesser_sites_passed": 4}, {"top_eV": 4.59, "neighbours_at_the_top_Å": "O 1.94, O 2.06, O 2.09, O 2.09, O 2.13, O 2.51", "next_site_eV": 2.86, "neighbours_there_Å": "O 2.02, O 2.03, O 2.12, O 2.17, O 2.18, O 2.19, O 2.87", "guest_moves_Å": 4.8, "film's_largest_move_Å": 1.0, "lesser_sites_passed": 1}], "film's_bonds_changed_at_the_end": {"broken": {"Zr–O": 31}, "made": {"Zr–O": 36}}, "lasting_change_in_the_film_eV": 1.48}}, "cell 3": {"search": "17 paths that a learned potential proposed, 462 pulls and 22 bands met 320 sites and 92 converged saddles, in 26,477 force calls, of which the last 5,159 gained little or nothing. It had gone on from a lower site that was found after it first ended.", "barrier_eV": {"r²SCAN": 4.41, "r²SCAN+rVV10": 4.4, "PBEsol": 4.04, "HSE06": 4.47, "DD-PBE0": 4.45}, "r²SCAN": {"lowest_site": {"film's_bonds_changed": {"broken": {"Zr–O": 19}, "made": {"Zr–O": 20}}, "neighbours_Å": "O 2.03, O 2.04, O 2.05, O 2.15, O 2.18, O 2.21", "guest's_Bader_charge_e": 2.66, "cell's_moment_μB": 0, "film's_strain_energy_eV": 6.45, "atoms_within_3.6_Å_of_the_guest_xyz": "O 0.94 0.08 1.80; O 1.54 -1.08 -0.81; O -0.61 -0.13 -1.95; O -0.70 -1.88 0.77; O -1.68 0.57 1.26; O 0.19 2.11 -0.61; Zr -1.60 1.80 -1.93; Zr 0.55 -2.00 -2.42; Zr -0.38 1.30 2.96; Zr -2.47 -1.34 1.90; Zr 0.80 -2.12 2.76; O -3.23 0.60 -1.44"}, "highest_top": {"distance_from_the_lowest_site_Å": 8.5, "film's_bonds_changed_since_then": {"broken": {"Zr–O": 5}, "made": {"Zr–O": 5}}, "neighbours_Å": "O 1.93, O 2.01, O 2.01, O 2.08, O 2.64, O 2.88", "guest's_Bader_charge_e": 2.58, "cell's_moment_μB": 0, "film's_strain_energy_eV": 8.52, "atoms_within_3.6_Å_of_the_guest_xyz": "O -1.03 -1.61 -0.26; O 0.45 1.59 1.15; O 1.16 -1.19 1.13; O -0.18 0.95 -1.85; O -1.48 -0.34 2.16; O 2.58 -0.05 -1.29; Zr 0.55 -2.97 0.17; Zr -0.37 2.93 -0.65; Zr 0.37 0.43 3.02; O -2.21 2.13 -0.15; O -2.84 -0.21 -1.85"}, "hops": [{"top_eV": 2.57, "neighbours_at_the_top_Å": "O 2.01, O 2.08, O 2.08, O 2.11, O 2.15, O 2.87, O 2.97", "next_site_eV": 0.63, "neighbours_there_Å": "O 1.98, O 2.07, O 2.08, O 2.08, O 2.24, O 2.30", "guest_moves_Å": 2.1, "film's_largest_move_Å": 2.2, "lesser_sites_passed": 1}, {"top_eV": 1.32, "neighbours_at_the_top_Å": "O 1.93, O 2.01, O 2.07, O 2.16, O 2.54, O 2.81, O 2.94", "next_site_eV": 0.47, "neighbours_there_Å": "O 2.02, O 2.02, O 2.03, O 2.04, O 2.18, O 2.81", "guest_moves_Å": 1.7, "film's_largest_move_Å": 0.9, "lesser_sites_passed": 2}, {"top_eV": 1.38, "neighbours_at_the_top_Å": "O 1.92, O 2.01, O 2.04, O 2.10, O 2.87, O 2.89, O 2.93", "next_site_eV": 0.79, "neighbours_there_Å": "O 1.96, O 2.05, O 2.07, O 2.14, O 2.27, O 2.33", "guest_moves_Å": 1.7, "film's_largest_move_Å": 0.4}, {"top_eV": 1.97, "neighbours_at_the_top_Å": "O 1.97, O 2.06, O 2.09, O 2.10, O 2.13, O 2.79, O 2.89", "next_site_eV": 1.36, "neighbours_there_Å": "O 1.96, O 2.04, O 2.08, O 2.09, O 2.12, O 2.93", "guest_moves_Å": 0.9, "film's_largest_move_Å": 1.1, "lesser_sites_passed": 1}, {"top_eV": 4.22, "neighbours_at_the_top_Å": "O 1.90, O 1.99, O 1.99, O 2.17, O 2.65, O 2.77, O 2.81", "next_site_eV": 2.81, "neighbours_there_Å": "O 2.04, O 2.06, O 2.06, O 2.08, O 2.21, O 2.25", "guest_moves_Å": 5.5, "film's_largest_move_Å": 1.2, "lesser_sites_passed": 5}, {"top_eV": 4.41, "neighbours_at_the_top_Å": "O 1.93, O 2.01, O 2.01, O 2.08, O 2.64, O 2.88", "next_site_eV": 0.97, "neighbours_there_Å": "O 2.04, O 2.05, O 2.09, O 2.10, O 2.11, O 2.21", "guest_moves_Å": 3.1, "film's_largest_move_Å": 1.0, "lesser_sites_passed": 1}], "film's_bonds_changed_at_the_end": {"broken": {"Zr–O": 4}, "made": {"Zr–O": 4}}, "lasting_change_in_the_film_eV": 0.83}}}, "doubts": ["Some of these results are doubtful; see the notes after them."], "notes_on_the_results": {"doubts": ["In cell 1 the guest leaves the film damaged, so a lower way probably exists, which may be a collective one.", "The highest top in cell 2 is the highest point of a pull or a band, as no saddle converged, so it's rough, and more often too high than too low.", "In cell 2 the guest leaves the film damaged, so a lower way probably exists, which may be a collective one."]}, "run_times": ["further relaxations at one charge, in r²SCAN at the searches' cutoff, in our DFT code, 3 runs (109 atoms): 58 to 60 s each on one H100.", "a stretch of the search for hops, in r²SCAN at the searches' cutoff, in our DFT code, 11 runs (109 atoms): 297 to 1,527 s each on one H100.", "searches for saddles and their ends with a learned potential, and not DFT, 8 runs (109 atoms): 556 to 865 s each on one shared H100.", "saddles from proposed paths, in r²SCAN at the searches' cutoff, in our DFT code, 4 runs (109 atoms): 94 to 191 s each on one H100.", "bands that could complete a lower chain, in r²SCAN at the searches' cutoff, in our DFT code, 3 runs (109 atoms): 27 to 44 s each on one H100.", "single points in r²SCAN, with the search for lower states, in our DFT code, 13 runs (108 to 109 atoms): 160 to 670 s each on 8 vCPUs (AMD EPYC 9755).", "single points in r²SCAN, then r²SCAN+rVV10, then PBEsol, with the search for lower states, in our DFT code, 9 runs (109 atoms): 123 to 232 s each on 8 vCPUs (AMD EPYC 9755).", "single points in HSE06, then DD-PBE0, with the search for lower states, in our DFT code, 9 runs (109 atoms): 14 to 22 s each on one H100.", "relaxations of the film with the guest taken out, in r²SCAN at the searches' cutoff, in our DFT code, 4 runs (108 atoms): 198 to 679 s each on 4 vCPUs (AMD EPYC 9755)."]}